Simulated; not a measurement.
{"formula": "AuIrBr4", "space_group": "C2/c", "property": "Mössbauer parameters", "of": {"nucleus": "197Au"}, "method": {"name": "r²SCAN+rVV10", "program": "dft", "known_error": "Those of linear gold(I) were 11 to 38% too small, and those of square-planar gold(III) up to 1.9 mm/s off, most of all where the measured one is near zero."}, "notes": ["Spin–orbit coupling is left out, which can move the gradients at and beside Au and Ir. In our tests it moved some heavy elements' by next to nothing, and Bi's in Bi₂Se₃ by over half.", "The remaining notes are on the crystal's structure and ground state.", "In our tests on compounds of Rh, Ir, Pd, Pt or Au with oxygen or a halogen, the gap in r²SCAN+rVV10 was typically 30 to 50% narrower than HSE06's, which may itself be too wide."], "values": {"sites": {"Au": {"isomer_shift_mm_per_s": null, "quadrupole_splitting_mm_per_s": -3.89, "Vzz_1e21_V_per_m2": -36.7, "asymmetry": 0.04, "Vzz_axis": "towards a neighbouring Br"}}}, "structure": {"cell": {"a": 6.741, "b": 17.51, "c": 6.353, "beta": 94.6}, "sites": [["Au", "4e", 0, 0.1581, 0.25], ["Ir", "4e", 0, 0.5523, 0.25], ["Br", "8f", 0.2081, 0.4527, 0.4434], ["Br", "8f", 0.203, 0.3452, 0.9356]], "relaxed_in": "r²SCAN+rVV10", "starting_structure": "a calculated one from the Alexandria database"}, "ground_state": {"method": "r²SCAN+rVV10", "program": "dft", "energy_above_hull_meV_per_atom": 83, "magnetic_order": "none"}, "notes_on_the_results": {"notes": ["The parameters are for atoms at rest. Velocities are for the γ ray of 77.3 keV. The splitting has the sign of eQVzz, for the ground level's tabulated quadrupole moment Q of +547 mb (Stone, IAEA, INDC(NDS)-0833, 2021).", "At Au the isomer shift comes out as +0.66 mm/s.", "By Löwdin's projections in the DFT code, Au's d orbitals hold 9.73 electrons, and dxy + dx²−y² − (dxz + dyz)/2 − dz² is +0.23, with z along the axis of Vzz. These counts move charge from anions to cations, so they compare only between sites with like neighbours, and to about 0.03 electron. A positive imbalance makes Vzz more positive, but uneven p orbitals, which aren't counted, often outweigh it.", "The isomer shift is against a source in Pt, from the density at the nucleus by a straight line that is fitted to the measured shifts of 12 sites. It misses those by nearly a fifth of their range, so the shift isn't given as a value."]}, "run_times": {"this_property": ["r²SCAN+rVV10 single point with electric field gradients (12 atoms, 108 k-points): 21 s on 4 vCPUs (Intel Xeon).", "r²SCAN+rVV10 single point (12 atoms, 108 k-points): 15 s on 16 vCPUs (Intel Xeon).", "Together these used 5.4 vCPU-minutes."]}}